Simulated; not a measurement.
{"formula": "Cu2Au5Zn5", "space_group": "C2/m", "property": "optical response and colour of a metal", "method": {"name": "r²SCAN", "program": "dft", "known_error": "In our tests on 21 metals, its reflectance near 633 nm missed the measured one by 4 percentage points in the median, but by 19 to 28 in copper, TiN and AuAl₂, and in an earlier test by 38 in VN."}, "notes": ["The spectrum is that of independent particles, without local fields or spin–orbit coupling. The free electrons' damping isn't calculated, but taken as 0.1 eV. The transitions between bands are smeared by 0.1 eV, and their lifetimes, which would smooth peaks and dips, are left out.", "A reflectance is a flat surface's at normal incidence, and the colour is that of its mirror reflection in daylight. They and ε are means over polarisations. The film is free-standing and has that mean ε, and the sunlight is AM1.5G. The sphere is far smaller than the wavelength, and a value for a range is a mean over photon energy.", "r²SCAN puts the filled d bands of Au too high, so any transitions from them begin too low, in a true metal by some tenths of an eV.", "The lowest plasmon is taken as the first energy at which ε₁ rises through zero with an ε₂ under 2, or under 5 if that zero is sharp."], "values": {"unscreened_plasma_energy_of_free_electrons_eV": 7.64, "least_unscreened_plasma_energy_over_polarisations_eV": 7.3, "polarisation_of_plasmon_and_onset": "none, as they are those of the mean ε", "lowest_plasmon_eV": null, "interband_onset_eV": null, "reflectance_percent": {"450 nm": 58, "550 nm": 69, "633 nm": 79, "650 nm": 80}, "permittivity_at_633_nm": {"ε1": -15, "ε2": 9.1}, "interband_ε2": {"0.5 eV": 79, "0.75 eV": 43, "1 eV": 26, "1.25 eV": 21, "1.5 eV": 11, "2 eV": 8.3, "3 eV": 8.8, "5 eV": 4.9}, "plasmonic_quality_−ε1/ε2_at_633_nm": 1.7, "colour_CIELAB": {"L*": 87, "a*": 3, "b*": 9, "C*": 10}, "sunlight_absorbed_by_an_opaque_piece_percent": 21, "daylight_through_a_10_nm_film_percent": 36, "width_of_hyperbolic_range_eV": 0.0, "absorption_of_a_small_sphere_in_water_um2_per_um3": {"400 to 700 nm": 21, "700 to 1350 nm": 1.7}, "mean_interband_ε2_from_800_to_2500_nm": 32}, "structure": {"cell": {"a": 12.481, "b": 3.553, "c": 9.272, "beta": 119}, "sites": [["Cu", "4i", 0.3258, 0, 0.9937], ["Au", "2a", 0, 0, 0], ["Au", "4i", 0.0828, 0, 0.7582], ["Au", "4i", 0.1682, 0, 0.5181], ["Zn", "2d", 0, 0.5, 0.5], ["Zn", "4i", 0.2464, 0, 0.2257], ["Zn", "4i", 0.4127, 0, 0.7489]], "relaxed_in": "r²SCAN", "starting_structure": "a calculated one from the Alexandria database"}, "ground_state": {"method": "r²SCAN", "program": "dft", "energy_above_hull_meV_per_atom": 24, "magnetic_order": "none"}, "notes_on_the_results": {"notes": ["The free electrons' plasma energy is 7.64 eV (7.8 along b, 7.8 at 4° from a and 7.3 nearly perpendicular to the ab plane). The mean ε₁ first rises through zero at 9.87 eV, but with an ε₂ of 2.5 that is too damped to count as a plasmon. With such a loss a zero counts only if its width is under a fifth of its energy, and this one's width is more than that energy. The mean ε has no plasmon up to 21 eV.", "The mean ε₂ of the transitions between bands is already over 1 at 0.3 eV, the lowest energy that is looked at, so no onset is given.", "The absorption of a small sphere of it in water has no strong, clear peak between 0.5 and 5 eV, but rises to 96 μm² per μm³ by 5 eV. The sphere's plasmon needs ε₁ near −3.5 and a small ε₂."]}, "run_times": {"this_property": ["r²SCAN single point with independent-particle optics (12 atoms, 400 k-points, 154 bands, k·p interpolation between the k-points): 1.7 min on 16 vCPUs (Intel Xeon)."]}}